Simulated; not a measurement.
{"title": "Diffusion of Sn through hexagonal VN, as an interstitial", "series": ["Guests in hexagonal VN, between the sites", "Sn in conducting nitrides, between the sites"], "method": "Plane-wave PAW DFT in our DFT code, in a neutral periodic cell of the ideal crystal, of fixed size, at 0 K, with no zero-point energy or spin–orbit coupling. The learned potential PET-OMat-S 1.0 proposed starting structures, and gives none of the values. r²SCAN relaxed them with quicker settings: a 2×2×2 k-mesh, a smearing of 0.2 eV, coarser grids, larger cores for a host's late metals, and plane waves that fade out around 390 eV. r²SCAN's energies are single points at those structures, on a 6×6×6 mesh (interpolated from a coarser one) with that cutoff at 510 eV and a search for lower electronic and magnetic states, and are extrapolated from a smearing of 0.1 eV to none. PBEsol, RPBE and optB86b-vdW gave single points on the coarse mesh, with spin only where r²SCAN has moments and with those structures stretched to each one's own lattice, and take r²SCAN's correction for the mesh.", "search": "The potential found 21 forms and tried 113 paths between them. r²SCAN then made 32 relaxations, screened the saddles that could matter by single points, and made 21 climbing-image elastic bands, from bent starts. No saddle's vibrations were calculated. The search lets the guest push out a host atom that stays near, but adds no other defect to the ideal crystal. This is diffusion through the perfect lattice, while in a real film grain boundaries are often much faster.", "definitions": "The migration barrier is the highest saddle of the lowest path found on which the guest can travel without end, over the defect's lowest form. The highest saddle over the guest's own element is the solution energy plus the barrier. The guest comes from white (β) Sn. A relaxation volume is by how much the defect would swell the crystal at a fixed shape (which the bulk modulus also assumes), and directions are on the conventional cell's three axes.", "known_errors": "Interstitials' barriers in compounds haven't been checked against measurements. In tests, a final mesh 1.6 times as dense moved 9 barriers by 0.01 eV on average (0.4% of their size, and 0.03 eV at most), and 21 vacancies' formation energies by 0.03 eV on average (1.4% of their size, and 0.13 eV at most). Cells of twice the size moved 14 barriers by 0.09 eV on average (3.0% of their size, and 0.39 eV at most), and 12 vacancies' formation energies by 0.07 eV on average (2.3% of their size, and 0.29 eV at most). VASP in our DFT code's place moved 7 barriers by 0.01 eV on average (0.3% of their size, and 0.02 eV at most), and 4 vacancies' formation energies by 0.01 eV on average (0.3% of their size, and 0.02 eV at most). The search can miss a lower path or form. Of 53 routes that a test searched again, twice as hard and with other potentials, 4 ended with a saddle or a resting form over 0.1 eV lower, and 2 with one that much higher, by up to 23% of the barrier. ", "host": {"name": "hexagonal VN", "structure": "WC type", "space_group": "P-6m2 (187)", "r²SCAN lattice constants, Å": [2.728, 2.728, 2.633], "r²SCAN bulk modulus, GPa": 359, "supercell": "128 sites, at least 10.53 Å from their images", "formation energy, eV per atom": {"r²SCAN": -1.35, "PBEsol": -1.38, "RPBE": -0.97, "optB86b-vdW": -1.37}, "r²SCAN mean Bader charges, e": {"V": 1.49, "N": -1.49}, "r²SCAN chemical potentials, in eV from the pure elements'": {"V-rich": {"V": 0.0, "N": -2.71}, "N-rich": {"V": -2.71, "N": 0.0}}}, "values": {"migration barrier, eV": {"r²SCAN": 2.09, "PBEsol": 2.14, "RPBE": 1.9, "optB86b-vdW": 2.03}, "solution energy, eV": {"r²SCAN": 15.82, "PBEsol": 15.81, "RPBE": 15.07, "optB86b-vdW": 15.5}, "highest saddle over the guest's own element, eV": {"r²SCAN": 17.91, "PBEsol": 17.96, "RPBE": 16.98, "optB86b-vdW": 17.54}, "directions": "That barrier is for travel within the (0 0 1) plane or any equivalent."}, "rates": {"about": "Each is log₁₀ of a rate in s⁻¹, as ν exp(−E/kT) with that functional's energy. ν is 3.3 THz, the frequency in a sine-shaped well of the limiting hop's r²SCAN height, length and mass. That leaves out the entropy and the number of equivalent hops, which can add two or more decades, and an error of 0.1 eV is 0.75 decades at 400 °C.", "one interstitial's passages over the highest saddle": {"100 °C": {"r²SCAN": -15.7, "PBEsol": -16.4, "RPBE": -13.2, "optB86b-vdW": -15.0}, "400 °C": {"r²SCAN": -3.1, "PBEsol": -3.5, "RPBE": -1.7, "optB86b-vdW": -2.7}, "800 °C": {"r²SCAN": 2.7, "PBEsol": 2.5, "RPBE": 3.6, "optB86b-vdW": 3.0}}}, "the lowest form, in r²SCAN": {"form": "The guest is on a site of V, 0.11 Å from its centre. An atom of V (2.5 Å from the guest) lies off the sites, 1.74 Å from an atom of N.", "guest's nearest atoms' distances, Å": {"N": [2.14, 2.14, 2.15, 2.15, 2.3, 2.31], "V": [2.48, 2.67, 2.67, 2.7, 2.78]}, "guest's Bader charge, e": 1.6, "guest's Bader volume, Å³": 11.2, "guest's moment, μB": 0.01, "relaxation volume, Å³": 27.2, "atoms around the guest (x y z from it, Å)": "N 1.33 -0.90 -1.42; N -0.11 1.60 -1.42; N 1.35 -0.89 1.42; N -0.09 1.62 1.42; N -1.49 -0.86 -1.53; N -1.29 -0.74 1.77; V -2.13 -1.22 0.32; V 2.67 -0.05 -0.01; V 1.29 2.34 -0.01; V -0.11 -0.06 -2.70; V 0.00 0.00 2.78; V 1.32 -2.47 -0.01; V -1.48 2.38 -0.01; V -1.40 -2.95 -0.15; V -3.26 0.28 -0.15; N 2.63 1.52 -1.33; N 2.64 1.52 1.31"}, "the highest saddle, in r²SCAN": {"on a hop in which": "the guest moves 2.11 Å, an atom of V moves 1.79 Å and an atom of V moves 1.79 Å", "guest's nearest atoms' distances, Å": {"N": [1.91, 2.01, 2.42, 2.42], "V": [2.24, 2.24, 2.41]}, "guest's Bader charge, e": 1.28, "guest's Bader volume, Å³": 11.1, "guest's moment, μB": 0.0, "relaxation volume, Å³": 29.5, "atoms around the guest (x y z from it, Å)": "N -0.97 0.56 -1.55; N -0.92 0.53 1.71; V 1.22 1.86 0.33; V -1.00 -1.98 0.33; V 2.08 -1.20 0.13; N 2.02 0.48 -1.23; N 0.60 -1.99 -1.23; N 2.00 0.44 1.51; N 0.62 -1.95 1.51; V -2.24 1.29 0.12; V 0.58 1.28 -2.54; V -0.82 -1.15 -2.54; V 0.56 1.27 2.80; V -0.82 -1.12 2.80; N 0.60 2.88 -1.24; N -2.19 -1.96 -1.24; V 1.94 -1.12 -2.51; N 0.48 2.93 1.61; N -2.30 -1.89 1.61"}, "path": {"about": "Energies here are r²SCAN's with the quicker settings, over form A, which is the lowest with the final ones. These hops can be repeated without end, and each round advances the guest by 2.73 Å along [0 1 0] on average.", "forms": {"A": {"energy, eV": 0.0, "form": "The guest is on a site of V, 0.11 Å from its centre. An atom of V (2.5 Å from the guest) lies off the sites, 1.74 Å from an atom of N."}, "B": {"energy, eV": 0.23, "form": "The guest is on a site of V, 0.03 Å from its centre. An atom of V (3.2 Å from the guest) lies off the sites, 2.02 Å from an atom of V."}, "C": {"energy, eV": 0.44, "form": "The guest is on a site of V, 0.22 Å from its centre. An atom of V (2.5 Å from the guest) lies off the sites, 1.68 Å from an atom of N."}, "D": {"energy, eV": 0.17, "form": "The guest is on a site of V, 0.39 Å from its centre. An atom of V (2.3 Å from the guest) lies off the sites, 1.67 Å from an atom of N."}}, "hops": [{"from": "A", "to": "B", "in which": "an atom of V moves 0.83 Å", "top, eV": 0.33}, {"from": "B", "to": "C", "in which": "an atom of V moves 1.34 Å and an atom of V moves 1.12 Å", "top, eV": 0.79}, {"from": "C", "to": "D", "in which": "an atom of V moves 0.92 Å", "top, eV": 0.65}, {"from": "D", "to": "D", "in which": "the guest moves 2.11 Å, an atom of V moves 1.79 Å and an atom of V moves 1.79 Å", "top, eV": 2.1}, {"from": "D", "to": "C", "in which": "an atom of V moves 0.92 Å", "top, eV": 0.65}, {"from": "C", "to": "B", "in which": "an atom of V moves 1.34 Å and an atom of V moves 1.12 Å", "top, eV": 0.79}, {"from": "B", "to": "A", "in which": "an atom of V moves 0.83 Å", "top, eV": 0.33}]}, "run_times": ["r²SCAN relaxation of the perfect supercell, in our DFT code (128 atoms): 50 s on 16 vCPUs (AMD EPYC).", "r²SCAN single points at the full cutoff, on the fine mesh with a search for lower electronic states, and on the coarse mesh, in our DFT code (128 atoms): 379 s on 32 vCPUs (AMD EPYC).", "single points in PBEsol, RPBE, optB86b-vdW, in our DFT code (128 atoms): 97 s on 8 vCPUs (AMD EPYC).", "relaxations of a reference crystal or molecule in each functional, in our DFT code, 8 runs (1 to 4 atoms): 8 to 29 s each on 8 vCPUs (AMD EPYC).", "a search for forms and paths with the learned potential PET-OMat-S 1.0, which only proposes structures (129 atoms): 2,737 s on 8 vCPUs (AMD EPYC).", "a stretch of the search for the lowest path, which is many r²SCAN relaxations and elastic bands, in our DFT code (129 atoms): 656 s on one H100.", "r²SCAN single points at the full cutoff, on the fine mesh with a search for lower electronic states, and on the coarse mesh, in our DFT code, 3 runs (129 atoms): 33 to 67 s each on one H100.", "single points in PBEsol, RPBE, optB86b-vdW, in our DFT code (129 atoms): 33 s on one H100."]}